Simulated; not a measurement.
{"formula": "DyIr2B2", "space_group": "Fddd", "property": "Bader charges", "method": {"name": "r²SCAN, with Bader's analysis of the density", "program": "our DFT code", "known_error": "In our tests on ten compounds of lanthanides with 4f in the core, our DFT code's charge on the lanthanide was 0.03 to 0.08 e higher than VASP's, and no other element's differed by more."}, "notes": ["A Bader charge is not an oxidation state: in a salt it's usually smaller, and in an alloy it also counts how the atoms share the space.", "Our own script averages the atoms' charges, and gives any maximum of the density on a bond between two like atoms of a non-metal or metalloid to those atoms.", "Electrons between the atoms, as in an electride, count as an atom's unless the density has a maximum there.", "The values leave out spin–orbit coupling.", "The remaining notes are on the crystal's structure and ground state.", "Dy is calculated as trivalent, with its 4f electrons held in the core, so their moment and levels are left out. Its PAW file is pslibrary's, regenerated with an added f projector that was set by agreement with VASP.", "The ground state's values with spin–orbit coupling are our DFT code's without it, plus the changes that VASP finds in r²SCAN, since our DFT code can't add it with our PAW files that hold 4f electrons in the core."], "values": {"mean_charges_e": {"Dy": 1.78, "Ir": -0.98, "B": 0.09}, "mean_basin_volumes_Å3": {"Dy": 15.9, "Ir": 19.8, "B": 8.5}}, "structure": {"origin_choice": 2, "cell": {"a": 5.759, "b": 9.271, "c": 10.866}, "sites": [["Dy", "8a", 0.125, 0.125, 0.125], ["Ir", "16g", 0.125, 0.125, 0.4978], ["B", "16f", 0.125, 0.4445, 0.125]], "relaxed_in": "r²SCAN", "starting_structure": "a calculated one from the Materials Project"}, "ground_state": {"method": "r²SCAN", "program": "our DFT code", "energy_above_hull_meV_per_atom": 0, "magnetic_order_without_4f_moments": "none"}, "run_times": {"this_property": ["Our DFT code, r²SCAN single point with Bader charges (10 atoms, 9×9×9 k-mesh): 59 s on 4 vCPUs (AMD EPYC)."]}}